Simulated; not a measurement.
{"formula": "SrLaGa4", "space_group": "P6/mmm", "property": "electric field gradients and quadrupole couplings", "method": {"name": "r²SCAN", "program": "dft", "known_error": "In our tests on 74 crystals, 83 quadrupole couplings of various elements lay typically 10% from the measured ones, and within 25% four times in five, though small ones can be far off."}, "notes": ["The gradients are for atoms at rest. Vzz is the tensor's principal value of largest size. A coupling is the size of eQVzz/h, for the isotope's tabulated quadrupole moment Q (Stone, IAEA, INDC(NDS)-0833, 2021)."], "caution": "Some of these results are doubtful; see the notes after them.", "structure": {"cell": {"a": 4.315, "c": 9.22}, "sites": [["Sr", "1a", 0, 0, 0], ["La", "1b", 0, 0, 0.5], ["Ga", "4h", "1/3", "2/3", 0.2634]], "relaxed_in": "r²SCAN", "starting_structure": "a calculated one, made by putting other elements into a structure from the Materials Project or the Crystallography Open Database and relaxing it with the learned potential PET-OMat"}, "values": {"sites": {"Sr": {"Vzz_1e21_V_per_m2": -0.76, "asymmetry": 0.0, "isotope": "87Sr", "quadrupole_coupling_size_MHz": 5.57, "highest_NQR_line_MHz": 0.929}, "La": {"Vzz_1e21_V_per_m2": 5.57, "asymmetry": 0.0, "isotope": "139La", "quadrupole_coupling_size_MHz": 27.7, "highest_NQR_line_MHz": 5.94}, "Ga": {"Vzz_1e21_V_per_m2": 1.99, "asymmetry": 0.0, "Vzz_axis": "along c", "isotope": "69Ga", "quadrupole_coupling_size_MHz": 8.25, "highest_NQR_line_MHz": 4.12}}}, "ground_state": {"method": "r²SCAN", "program": "dft", "energy_above_hull_meV_per_atom": 0, "magnetic_order": "none"}, "notes_on_the_results": {"notes": ["By Löwdin's projections, Ga's p orbital along the axis of Vzz holds 0.83 electrons, and the two across it 0.76 each on average. These counts move charge from anions to cations, so they compare only between sites with like neighbours, and to about 0.03 electron. In our tests an imbalance of under 0.2 electron followed the gradient poorly.", "At Sr and La, a coarser mesh of k-points may change the gradient by up to a quarter, or by 0.04 × 10²¹ V/m² where it is small."]}, "run_times": {"this_property": ["r²SCAN single point with electric field gradients (6 atoms, 3,249 k-points): 9 s on 16 vCPUs (AMD EPYC).", "r²SCAN single point with electric field gradients (6 atoms, 1,575 k-points): 16 s on 4 vCPUs (AMD EPYC).", "r²SCAN single point (6 atoms, 864 k-points): 15 s on 4 vCPUs (AMD EPYC).", "Together these used 4.5 vCPU-minutes."]}}